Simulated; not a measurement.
{"formula": "MgHgS2", "space_group": "P3m1", "property": "Pockels effect", "method": {"name": "r²SCAN perturbation theory for χ⁽²⁾, the Raman tensors, the Born charges and the vibrations at Γ, in a clamped cell at 0 K and at low optical frequency", "program": "The DFT code, with our own scripts for combining those by Veithen, Gonze and Ghosez's formula", "known_error": "In our tests on three crystals whose gaps in r²SCAN are under 1.5 eV, CdSe's r was 0.9 times the measured one, GaAs's 1.4 times, and CuCl's had the wrong sign."}, "notes": ["r is in Voigt's notation, with x along a and z along c. Symmetry gives the entries that aren't listed, and all change sign in the inverted crystal.", "Each largest value is over all polarisations of the light and directions of the field. The field's sense, which isn't given, is the one that makes r positive, and its parts' signs follow that.", "A field E changes the refractive index n by −n³rE/2.", "The tests that give the known error had no compound of Hg.", "The values leave out spin–orbit coupling."], "caution": "The crystal's structure or ground state is in some doubt; see the notes after the results.", "structure": {"cell": {"a": 4.108, "c": 6.66}, "sites": [["Mg", "1a", 0, 0, 0], ["Hg", "1b", "1/3", "2/3", 0.4892], ["S", "1a", 0, 0, 0.6309], ["S", "1b", "1/3", "2/3", 0.105]], "relaxed_in": "r²SCAN", "starting_structure": "a calculated one from the Open Quantum Materials Database"}, "values": {"largest_r_pm_per_V": 7.66, "largest_n3r_pm_per_V": 108, "largest_n3r_over_the_permittivity_along_the_field_pm_per_V": 9.15, "of_the_largest_r": {"light_polarised": "at θ = 76° from z and φ = 30° from x", "field": "at θ = 74° from z and φ = 30° from x", "electrons_part_pm_per_V": 2.52, "ions_part_pm_per_V": 5.14, "clamped_permittivity_along_the_field": 11.9, "vibrations_that_give_most": [{"frequency_cm-1": 46, "part_pm_per_V": 2.74, "kinetic_energy": "44% on S, 34% on Mg and 22% on Hg"}, {"frequency_cm-1": 197, "part_pm_per_V": 1.55, "kinetic_energy": "90% on S"}]}, "r_pm_per_V": {"r22": 6.71, "r33": 2.66, "r13": -2.43, "r51": -2.21}, "electrons_parts_pm_per_V": {"r22": 2.94, "r33": 2.38, "r13": 0.12, "r51": 0.13}, "ions_parts_pm_per_V": {"r22": 3.78, "r33": 0.28, "r13": -2.54, "r51": -2.34}, "refractive_indices_for_light_polarised": {"across c": 2.424, "along c": 2.332}}, "ground_state": {"method": "r²SCAN", "program": "dft", "energy_above_hull_meV_per_atom": 40, "magnetic_order": "none"}, "notes_on_the_results": {"notes": ["The electrons' response keeps r²SCAN's own gap, which is about 1.2 eV on its k-mesh, though a mesh can miss the band edges. The cell is clamped, as above its acoustic resonances, so the part that a piezoelectric strain adds is left out.", "The product n³r is largest for about the same light and field as r.", "The ratio of n³r to the clamped permittivity along the field is largest for about the same light and field as n³r.", "The remaining notes are on the crystal's structure and ground state.", "Another structure of this formula, one from Alexandria in space group Pna2_1, lies 5 meV per atom below the crystal.", "Without spin–orbit coupling, a narrow gap in r²SCAN of a compound of Sb, Te, Hg or Tl can be too wide as well as too narrow."]}, "run_times": {"this_property": ["r²SCAN DFPT Raman tensors and χ⁽²⁾ with their ground state (4 atoms, 144 k-points, 1,008-point k-mesh for the density and further k-points of its own for the field's response): 2.3 min on 16 vCPUs (AMD EPYC).", "r²SCAN DFPT Γ-point phonons, permittivity and Born charges with their ground state (4 atoms, 288 k-points, 1,125-point k-mesh for the density and further k-points of its own for the field's response): 25 s on 16 vCPUs (AMD EPYC).", "Together these used 43 vCPU-minutes."]}}